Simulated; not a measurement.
{"formula": "V2Te3", "space_group": "R-3c", "property": "magnetic moments under pressure", "method": {"name": "r²SCAN, from cells of slightly less and more volume with the shape and atoms relaxed, at 0 K", "program": "dft", "known_error": "In our tests of r²SCAN on three strongly magnetic metals, the net moment's fall with pressure was within 12% of the measured one in two of them, but three times too small in YFe₂, and in 29 crystals whose d ln m/d ln V was 1 or more, another meta-GGA found no magnetic order in half, and typically differed by a factor of two in the rest."}, "notes": ["r²SCAN can give V, Cr or Mn moments that are too large, or that the real metal lacks, and may then make it far too soft. In one test, on ten metals in which a third or more of the atoms were of those elements and had at least 1 μB, three bulk moduli were 24 to 43% below the measured ones, and the rest within 18%.", "The values leave out spin–orbit coupling.", "The remaining notes are on the crystal's structure and ground state.", "r²SCAN can give a metal moments that are too large, or that the real one lacks, and can choose the wrong order.", "r²SCAN's large moments on V made several metals' volumes over 5% too large in our tests."], "caution": "Some of these results are doubtful; see the notes after them.", "structure": {"cell": {"a": 6.935, "c": 18.14}, "sites": [["V", "12c", 0, 0, 0.1656], ["Te", "18e", 0.3316, 0, 0.25]], "relaxed_in": "r²SCAN", "starting_structure": "a calculated one, made by putting other elements into a structure from the Materials Project or the Crystallography Open Database and relaxing it with the learned potential PET-OMat"}, "values": {"log_moment_slope_with_log_volume": 0.56, "hydrostatic_bulk_modulus_GPa": 62.7}, "ground_state": {"method": "r²SCAN", "program": "dft", "energy_above_hull_meV_per_atom": 27, "magnetic_order": "ferromagnetic"}, "notes_on_the_results": {"notes": ["With 2% less and more volume (steps of 0.02 in ln V), and the shape and atoms relaxed, in the same magnetic order, the pressure changes by +1.31 and −1.19 GPa, which is a bulk modulus of 62.7 GPa. Each 1% of volume changes a by 0.33% and c by 0.35%.", "The integral of the spin density's size, which is 1.17 μB per atom, changes by −1.12% when squeezed and by +1.12% when stretched, so d ln m/d ln V is 0.56. The net moment changes by −0.001 and +0.001 μB per formula unit.", "Its elastic constants didn't settle whether the structure is mechanically stable, and these results are for it with its symmetry kept.", "The remaining notes are on the crystal's structure and ground state.", "The search of magnetic orders also led to another form, with space group C2/c and 25.11 Å³ per atom, which is 7 meV per atom lower.", "Another structure of this formula, one built by analogy in space group P-1, lies 23 meV per atom below the crystal."]}, "run_times": {"this_property": ["r²SCAN relaxation in a fixed cell, 5 runs (10 atoms, 7×7×7 k-mesh, spin-polarised): from 16 s (1 step) to 32 s (4 steps) on 16 vCPUs (AMD EPYC), summing to 1.9 min."]}}